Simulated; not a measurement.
{"formula": "VRu2Zn", "space_group": "Cmcm", "property": "electric field gradients and quadrupole couplings", "method": {"name": "r²SCAN", "program": "dft", "known_error": "In our tests on 74 crystals, 83 quadrupole couplings of various elements lay typically 10% from the measured ones, and within 25% four times in five, though small ones can be far off."}, "notes": ["The gradients are for atoms at rest. Vzz is the tensor's principal value of largest size. A coupling is the size of eQVzz/h, for the isotope's tabulated quadrupole moment Q (Stone, IAEA, INDC(NDS)-0833, 2021)."], "caution": "Some of these results are doubtful; see the notes after them.", "values": {"sites": {"V": {"Vzz_1e21_V_per_m2": -2.12, "asymmetry": 0.31, "Vzz_axis": "along c", "isotope": "51V", "quadrupole_coupling_size_MHz": 2.66, "highest_NQR_line_MHz": 0.565}, "Ru": {"Vzz_1e21_V_per_m2": 3.27, "asymmetry": 0.65, "isotope": "101Ru", "quadrupole_coupling_size_MHz": 36.3, "highest_NQR_line_MHz": 10.2}, "Zn": {"Vzz_1e21_V_per_m2": -0.89, "asymmetry": 0.31, "isotope": "67Zn", "quadrupole_coupling_size_MHz": 2.61, "highest_NQR_line_MHz": 0.769}}}, "structure": {"cell": {"a": 5.993, "b": 8.409, "c": 4.201}, "sites": [["V", "4c", 0, 0.1386, 0.25], ["Ru", "8g", 0.2421, 0.8795, 0.25], ["Zn", "4c", 0, 0.6258, 0.25]], "relaxed_in": "r²SCAN", "starting_structure": "a calculated one from the Alexandria database"}, "ground_state": {"method": "r²SCAN", "program": "dft", "energy_above_hull_meV_per_atom": 29, "magnetic_order": "none"}, "notes_on_the_results": {"notes": ["By Löwdin's projections, V's d orbitals hold 3.81 electrons, and dxy + dx²−y² − (dxz + dyz)/2 − dz² is −0.06, with z along the axis of Vzz. These counts move charge from anions to cations, so they compare only between sites with like neighbours, and to about 0.03 electron. A positive imbalance makes Vzz more positive, but uneven p orbitals, which aren't counted, often outweigh it.", "At Ru and Zn, a coarser mesh of k-points may change the gradient by up to a quarter, or by 0.04 × 10²¹ V/m² where it is small.", "The remaining notes are on the crystal's structure and ground state.", "Another structure of this formula, one from the Materials Project in space group Fm-3m, lies 9 meV per atom below the crystal."]}, "run_times": {"this_property": ["r²SCAN single point with electric field gradients, 2 runs (8 atoms): 18 s (1,728 k-points) and 41 s (3,920 k-points) on 16 vCPUs (Intel Xeon).", "r²SCAN single point (8 atoms, 900 k-points): 41 s on 4 vCPUs (AMD EPYC).", "Together these used 18 vCPU-minutes."]}}